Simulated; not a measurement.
{"formula": "EuPd2P2", "space_group": "I4/mmm", "property": "surface energy and work function", "of": {"face": "(1 0 1)", "termination": "half a plane of Eu, with Pd at 0.96 Å beneath it as cut"}, "method": {"name": "r²SCAN on a slab", "program": "dft", "known_error": "In our r²SCAN tests on four faces of Fe and Ni, work functions were 0.25 to 1.0 eV too low, and Fe's mean surface energy matched measurement; other magnets' are untested."}, "notes": ["The slab was started in the crystal's magnetic order, and no other was tried at the face.", "The surface stress is rough: in our test on one face of a metal, it went from 0.8 to 1.9 N/m with the mesh and the thickness.", "The moments are sizes, for each element's outermost atoms, however deep those lie. Each is within a sphere whose radius is about 0.4 of its atom's shortest bond, so a change in that bond at the face changes the value by that alone.", "The cut leaves half of one plane on each side, and a face that ends in a whole plane can have very different values.", "The cut breaks 18.0 Eu–P (3.15 Å), 18.0 Eu–Pd (3.22 Å), 9.0 Pd–P (2.49 Å) and 9.0 Pd–Pd (2.95 Å) bonds per nm², for the two new faces together.", "The slab is bare and stoichiometric. A learned potential (PET-OMat) chose its cut and starting positions, from which r²SCAN relaxed it. A reconstruction may have been missed, and no other thickness was tried.", "The remaining notes are on the crystal's structure and ground state.", "r²SCAN puts Eu's filled 4f levels too high, which narrows the gap of a compound of divalent Eu or closes it, and its volume can be 5% too small.", "r²SCAN can choose the wrong magnetic order in a metal."], "caution": "The crystal's structure or ground state is in some doubt; see the notes after the results.", "values": {"surface_energy_J_per_m2": 1.11, "work_function_eV": 2.35, "tensile_surface_stress_averaged_over_directions_N_per_m": 1.0, "outer_atoms_move_out_from_slab_middle_A": {"Eu": -0.2}, "moment_within_spheres_of_topmost_atoms_μB": {"Eu": 6.85}, "their_moment_within_spheres_in_the_crystal_μB": {"Eu": 6.72}}, "structure": {"cell": {"a": 4.176, "c": 9.816}, "sites": [["Eu", "2a", 0, 0, 0], ["Pd", "4d", 0, 0.5, 0.25], ["P", "4e", 0, 0, 0.3876]], "relaxed_in": "r²SCAN", "starting_structure": "a calculated one from the Materials Project", "slab": {"atoms": 40, "thickness_A": 15.4, "surface_cell": {"a": 5.73, "b": 8.23, "gamma": 109.0}}}, "ground_state": {"method": "r²SCAN", "program": "dft", "energy_above_hull_meV_per_atom": 0, "magnetic_order": "antiferromagnetic"}, "notes_on_the_results": {"notes": ["Another cut of this face gives 1.14 J/m², as the mean of its two sides.", "The remaining notes are on the crystal's structure and ground state.", "Learned potentials relaxed some other structures of this formula and put them higher, and DFT didn't calculate them, so one may still be lower."]}, "run_times": {"this_property": ["The learned potential PET-OMat, first guess at the structure, which DFT may not use (10 atoms): 10 s on 4 vCPUs (AMD EPYC).", "The learned potential PET-OMat, screening and relaxations of candidate slabs, 3 runs (at most 96 atoms): from 43 s (1 face) to 2.9 min (12 faces) on 16 vCPUs (AMD EPYC), summing to 4.5 min.", "r²SCAN relaxation in a fixed cell, 5 runs (spin-polarised, cell with vacuum): from 64 s (30 atoms, 45 k-points, 4 steps) to 4.2 min (60 atoms, 25 k-points, 5 steps) on 16 vCPUs (AMD EPYC), summing to 12 min.", "r²SCAN single point, 10 runs (spin-polarised): from 58 s (10 atoms, 1,274 k-points) to 9.8 min (60 atoms, 49 k-points, cell with vacuum) on 16 vCPUs (AMD EPYC), summing to 26 min.", "Together these used 11 vCPU-hours.", "These runs were for 5 cuts of its faces together."]}}